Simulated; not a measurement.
{"formula": "La4IrTeSe2", "space_group": "P2/m", "property": "orbital make-up of the electronic states", "method": {"name": "r²SCAN+rVV10, with Löwdin's projections of the states", "program": "our DFT code", "known_error": "In our tests on 61 crystals, our DFT code and VASP agreed within 0.05 eV on a centre and 1 point on a share nine times in ten, but another choice of orbitals often changes a share by 10 to 60% of itself, and typically moves a centre by 0.1 eV, or by 0.3 for an early metal's d and 0.7 for a metal's p."}, "notes": ["Our DFT code projects the states on free atoms' orbitals, made orthogonal by Löwdin's method, and our own script averages over energy, so counts and shares are approximate.", "A shell's centre is the mean energy of the middle 80% of its filled states, over all its element's atoms, and its marks are the means around their 10% and 90% points. Its count includes its share of the bonds, so a formally empty shell has one too.", "Energies are from the Fermi level, and states are counted down to −12 eV, or −17 for La 5d, Te 5s, Te 5p and Se 4p. A shell may have gaps between its marks, so its centre is a mean and needn't be a level. Weight in a distant band can pull a mark far out, and the centre too.", "Densities of states are of both spins, and are converged to about 5%, except beside narrow peaks and in dips. Those at the Fermi level are averaged over about 0.1 eV, so beside a steep edge they take in its tail.", "The rest of the states lies in shells that aren't named, such as most elements' outer s, or in no orbital, as between the atoms. Most metals' empty p shells aren't projected on, so their neighbours' counts and shares take in part of that weight.", "The d shell of La is wide enough to take in part of the neighbours' states, so its weight in the filled states and at the Fermi level can be too high.", "The f shell of La is empty in the free atom, so its count is mixed in from other states, and its weight in the filled states and at the Fermi level depends much on the projection.", "These states are calculated without spin–orbit coupling, which would split Ir 5d, Se 4p and Te 5p."], "structure": {"cell": {"a": 7.63, "b": 4.264, "c": 7.756, "beta": 109.77}, "sites": [["La", "2m", 0.2629, 0, 0.7618], ["La", "2n", 0.2194, 0.5, 0.2112], ["Ir", "1a", 0, 0, 0], ["Te", "1f", 0, 0.5, 0.5], ["Se", "1e", 0.5, 0.5, 0], ["Se", "1g", 0.5, 0, 0.5]], "relaxed_in": "r²SCAN+rVV10", "starting_structure": "a calculated one from the Alexandria database"}, "values": {"filled_shells": {"La 5d": {"electrons_per_atom": 2.1, "centre_eV": -2.83, "lower_mark_eV": null, "upper_mark_eV": -0.2}, "La 4f": {"electrons_per_atom": 0.2, "centre_eV": -2.4, "lower_mark_eV": -4.0, "upper_mark_eV": -0.2}, "Ir 5d": {"electrons_per_atom": 8.0, "centre_eV": -2.47, "lower_mark_eV": -3.2, "upper_mark_eV": -2.1}, "Te 5s": {"electrons_per_atom": 1.5, "centre_eV": -11.96, "lower_mark_eV": -12.0, "upper_mark_eV": -11.9}, "Te 5p": {"electrons_per_atom": 4.3, "centre_eV": -3.71, "lower_mark_eV": -4.8, "upper_mark_eV": -2.8}, "Se 4p": {"electrons_per_atom": 4.5, "centre_eV": -3.93, "lower_mark_eV": -4.8, "upper_mark_eV": -2.7}}, "states_at_the_fermi_level_per_eV_per_atom": 0.63, "mean_states_per_eV_per_atom_in_ranges_from_the_fermi_level": {"−1.5 to 0 eV": 0.25, "−0.3 to 0 eV": 0.73, "0 to 0.3 eV": 0.65, "0 to 1.5 eV": 0.8}, "shares_at_the_fermi_level_percent": {"La 5d": 71, "La 4f": 7, "Ir 5d": 4, "Se 4p": 3, "Te 5p": 1, "the rest": 14}, "states_at_the_fermi_level_per_eV_per_atom_of_its_element": {"La 5d": 0.89, "La 4f": 0.092, "Ir 5d": 0.18, "Te 5s": 0.003, "Te 5p": 0.072, "Se 4p": 0.077}}, "ground_state": {"method": "r²SCAN+rVV10", "program": "our DFT code", "energy_above_hull_meV_per_atom": 53, "magnetic_order": "none"}, "notes_on_the_results": {"notes": ["Part of La 5d lies far down, among the s bands, which pull its lower mark down to −7.0 eV, so that isn't given as a value.", "Within 1.5 eV of the Fermi level the density of states, per eV and atom and averaged over about 0.1 eV, is highest (1.95) at the upper end of that range. Unaveraged, it is under 0.002, as in a gap or a very light band, from about −1.93 to −0.98 eV."]}, "run_times": {"this_property": ["Our DFT code, r²SCAN+rVV10 single point with density of states (8 atoms, 200 k-points, 1,296-point k-mesh for the density of states): 37 s on 16 vCPUs (AMD EPYC)."]}}